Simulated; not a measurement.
{"material": "amorphous Si₆₄Mg₂₉Al₇ oxide", "nominal_atomic_percent": {"Al": 2.62, "Mg": 10.84, "O": 62.62, "Si": 23.93}, "how_its_cells_were_made": "The learned potential PET-MAD-S 1.6 cooled 6 melts of about 99 atoms (starting temperature 3800 to 4400 K) at 85 to 96 K/ps, with its pressure corrected to DFT's, to 45% of their starting temperature, and then to 300 K in a few ps. VASP, in r²SCAN+rVV10 without spin, then relaxed each glass's atoms and volume at 0 K. Springs kept the hot anions from pairing. So fast a quench leaves more disorder than a real glass has, and the composition may really crystallise or unmix.", "cells": 6, "density": {"method": "The volume that VASP's r²SCAN+rVV10 gave after the learned potential's quench.", "known_error": "It was 4% from the measured density (root mean square) in 45 oxide glasses and dense films.", "g_per_cm3": 2.58}, "thermal_conductivity": {"method": "Calculated by the harmonic theory of Allen and Feldman, in r²SCAN+rVV10 without spin, by our plane-wave PAW DFT code. That relaxed each cell's atoms again at its volume, to 0.003 eV/Å, and found its force constants by perturbation theory, at 500 eV and Γ. They were interpolated to 4×4×4 wavevectors, with the long-ranged forces of the Born charges. A mode's diffusivity sums its couplings to the others by the heat flux, and we gave that sum's delta function a Gaussian's standard deviation of 1.4 to 1.5 meV, which is four spacings of the lower half of the modes. The modes have Bose–Einstein statistics, and the structure is frozen at every temperature. Anharmonicity, the long free paths of sound waves, any electrons' heat and a film's interfaces are left out.", "known_error": "It usually reads low, and it failed its check on films. For about 55 bulk oxide glasses at room temperature, it gave a median 0.8 of the measured value, and 0.65 to 1.1 for eight in ten. About a quarter of those were measured as diffusivities, which we multiplied by our own heat capacities. For 19 oxide and nitride films the median was 0.8 too, but that range was 0.5 to 1.6, and it predicted the changes between one laboratory's films no better than assuming none. In–Zn and In–Ga–Zn oxides read 0.45 to 0.75, and no oxide of Hf or Zr could be checked. Other temperatures are nearly unchecked, and the cold values can be much lower still, as Si₃N₄'s was at 100 K.", "numerical_tests": "In tests on three to fourteen oxide cells each, other k-points, a higher cutoff or HSE06 moved the value at 300 K by under 2%. Twice the atoms moved Al₂O₃'s by 2%, and SiO₂'s by −1 ± 8%. VASP's force constants, with our own sum, agreed within 3% in two cells.", "at_300_k_w_per_m_k": 0.999, "its_standard_error_over_the_cells": 0.02, "by_cell_at_300_k_w_per_m_k": {"1": 0.961, "2": 0.922, "3": 1.02, "4": 1.06, "5": 1.03, "6": 1.01}, "thermal_diffusivity_at_300_k_mm2_per_s": 0.497, "by_temperature_w_per_m_k": {"100 K": 0.472, "150 K": 0.679, "200 K": 0.822, "250 K": 0.924, "300 K": 0.999, "400 K": 1.1, "500 K": 1.16, "600 K": 1.2}}, "minimum_thermal_conductivity": {"method": "Cahill and Pohl's formula, for comparison, with the speeds of sound from Voigt's averages of VASP's r²SCAN+rVV10 elastic constants. For those a learned potential proposed how the ions follow a strain.", "known_error": "For about 75 oxides and nitrides, the value at 300 K was a median 1.0 times the measured one, and 0.7 to 1.6 for eight in ten. Such cells' Young's moduli average about a fifth under the measured ones, so the speeds are probably a tenth low.", "longitudinal_and_transverse_speeds_km_per_s": [6.39, 3.69], "at_300_k_w_per_m_k": 1.2, "at_high_temperature_w_per_m_k": 1.4}, "thermodynamics": {"method": "Our harmonic sums over the same r²SCAN+rVV10 modes of our DFT code, at constant volume.", "known_error": "They weren't checked against measurements. They leave out anharmonicity, expansion, the glass transition and the configurational entropy.", "heat_capacity_j_per_g_k": {"100 K": 0.27, "150 K": 0.436, "200 K": 0.573, "250 K": 0.686, "300 K": 0.778, "400 K": 0.913, "500 K": 1.0, "600 K": 1.06}, "vibrational_entropy_at_300_k_j_per_k_and_mole_of_atoms": 14.5, "zero_point_energy_mev_per_atom": 96.5}, "vibrations": {"method": "Our sums over the same harmonic r²SCAN+rVV10 modes and Allen–Feldman diffusivities of our DFT code, with the cells pooled. A participation ratio is 1 where all atoms share a mode's energy equally.", "known_error": "They weren't checked against measurements. In four cells of various glasses, VASP's wavenumbers agreed within about 5 cm⁻¹ (root mean square). So small a cell describes the lowest band poorly, and overstates a localised mode's participation ratio.", "columns": ["per cent of the modes", "their mean diffusivity in mm²/s", "per cent of the conductivity at 300 K", "their mean participation ratio at Γ", "per cent of the infrared intensity at Γ, by the Born charges of every cell"], "by_wavenumber_per_cm": {"0 to 100": [4.8, 0.96, 14.5, 0.48, 0.3], "100 to 200": [12.8, 0.69, 27.2, 0.48, 1.4], "200 to 300": [13.7, 0.566, 22.2, 0.46, 3.0], "300 to 400": [13.7, 0.459, 16.1, 0.47, 5.7], "400 to 500": [12.5, 0.366, 10.2, 0.47, 12.4], "500 to 600": [8.1, 0.27, 4.1, 0.36, 6.4], "600 to 700": [5.6, 0.223, 1.9, 0.3, 4.3], "700 to 800": [5.5, 0.216, 1.4, 0.27, 5.4], "800 to 900": [4.6, 0.121, 0.5, 0.15, 8.8], "900 to 1000": [5.6, 0.138, 0.5, 0.13, 18.5], "1000 to 1100": [7.2, 0.2, 0.8, 0.17, 19.8], "1100 to 1200": [4.9, 0.253, 0.5, 0.13, 11.8], "1200 to 1300": [1.0, 0.204, 0.1, 0.06, 2.2]}}, "dielectric_response": {"method": "Perturbation theory in r²SCAN+rVV10 by our DFT code, on a shifted 2×2×2 mesh, with the ions' part from the harmonic modes at Γ. One soft mode can dominate that part in a cell, so these are medians over every cell.", "known_error": "These weren't themselves checked against measurements. In 356 oxide cells both constants were a median 2% above those of a method in VASP, whose static constant erred by about 25% against measured oxides. That one was 1.6 to 1.8 times too high for five of nine films with much La or Zr, and only 0.4 to 0.6 of the four highest measured constants, those of Nb₂O₅, SrTa₂O₆, LaLuO₃ and a bismuth borate.", "electronic_dielectric_constant": 2.41, "static_dielectric_constant": 5.75, "mean_born_charges_e": {"Al": 2.66, "Mg": 2.02, "O": -1.67, "Si": 3.15}}, "run_times": ["r²SCAN+rVV10 relaxation, perturbation theory with a field and Allen–Feldman sums in our DFT code, 6 runs (99 atoms): 363 to 596 s each on 16 vCPUs (AMD EPYC, Intel Xeon)."]}